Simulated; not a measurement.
{"material": "amorphous Ta₀.₈Mg₀.₂O₂.₂ on GaN", "family": "amorphous insulators on GaN and silicon carbide", "design": {"channel": "GaN", "host": "Ta", "guest": "Mg", "share": 0.2, "nitrogen": 0}, "what": "one periodic stack of amorphous Ta₀.₈Mg₀.₂O₂.₂ and GaN(0001), with two interfaces", "formula": "Ga120Mg7Ta28H18N120O86", "method": "Quenched from the melt with the learned potential PET-MAD, and partly relaxed in r²SCAN with the channel's inner planes held. The barriers use this stack's line-up, HSE06 edges for the channel, and dielectric-dependent PBE0 edges for the vibrating glass. The channel is two mirrored halves, whose backs are capped with hydrogen and face each other across a gap.", "check_against_measurements": {"summary": "Barriers for holes were compared with 18 photoemission values from three groups, mostly of simple oxides on GaN. A change of insulator within one group's values was 0.63 eV off, against 1.03 eV for predicting no change, but among the metal oxides alone it was hardly better than predicting no change. Barriers for electrons failed the same check (1.6 eV off, no better than no change), and oxynitrides, the interface's own dipole and the other properties are unchecked.", "properties": {"barrier for holes": {"bar": "missed, with an error in a change of 0.63 eV, where 0.5 was allowed and predicting no change gives 1.03", "least_change_taken_as_resolved": "0.65 eV"}}, "failed": {"barrier for electrons": "an error in a change of 1.63 eV, against a bar of 0.50 and 1.60 for predicting no change"}}, "known_limit": "Against 12 measured cases on GaN and SiC, ten of this method's conduction edges were within about 0.8 eV, as often high as low. MgO's was about 3 eV too low, and that of an oxide of Al and Ti 1.5 eV too high. So a change in the barrier for electrons between insulators was no better than predicting none.", "caveats": ["By our own rule, a cell is partly crystallised if its cations' strongest Bragg peak is over half a perfect crystal's. Glassy ones have 0.15 to 0.4 of it, and some lie between.", "The hybrid's gaps of these glasses can miss those of real films by about 2 eV either way. Silica's is 9.9 eV against a measured 8.9 (Afanas'ev and Stesmans, 2000), and MgO's barriers on GaN are 2.3 eV for holes and 0.1 for electrons, against a measured 1.2 and 2.8 (Supardan and colleagues, 2019)."], "against_photoemission": "This very pair wasn't compared. In the check's Ta₂O₅ on GaN, the insulator's conduction edge over the channel's valence edge is 0.78 eV above one group's measured value, and the barrier for holes is 0.44 eV above one group's measured value. This design may miss by another amount.", "quench_ps": 13.8, "partly_crystallised": false, "strongest_bragg_peak_of_the_cations": 0.229, "barriers_ev": {"electrons": 1.705, "holes": 1.051}, "r2scan_gap_at_one_k_point_ev": 2.366, "largest_force_left_ev_angstrom": 0.036, "structure_from_learned_potential": {"lattice_angstrom": [[9.567, 5.524, 0.0], [-9.567, 5.524, 0.0], [0.0, 0.0, 46.903]], "sites_fractional": [["Ga", 0.0051, 0.4984, 0.5996], ["Ga", 0.1679, 0.8275, 0.598], ["Ga", 0.0041, 0.9968, 0.5978], ["Ga", 0.1663, 0.3309, 0.5981], ["Ga", 0.3339, 0.665, 0.5985], ["Ga", 0.3338, 0.1633, 0.5965], ["Ga", 0.4983, 0.4996, 0.5969], ["Ga", 0.6686, 0.8304, 0.5961], ["Ga", 0.5012, 0.9946, 0.5977], ["Ga", 0.6624, 0.3252, 0.5987], ["Ga", 0.8341, 0.6634, 0.5982], ["Ga", 0.8316, 0.1644, 0.5981], ["N", 0.1677, 0.6629, 0.5842], ["N", 0.3339, 0.9952, 0.5847], ["N", 0.1678, 0.1657, 0.5843], ["N", 0.3303, 0.4984, 0.584], ["N", 0.5, 0.8286, 0.5836], ["N", 0.5004, 0.3327, 0.5845], ["N", 0.6684, 0.6627, 0.5842], ["N", 0.8371, 0.9996, 0.5852], ["N", 0.6655, 0.1621, 0.5837], ["N", 0.8335, 0.4939, 0.5865], ["N", 0.0016, 0.8287, 0.5839], ["N", 0.9994, 0.3301, 0.585], ["Ga", 0.1668, 0.666, 0.5429], ["Ga", 0.3333, 0.9988, 0.5429], ["Ga", 0.1666, 0.1668, 0.5427], ["Ga", 0.3325, 0.5002, 0.5427], ["Ga", 0.4994, 0.8325, 0.5425], ["Ga", 0.5005, 0.3335, 0.5428], ["Ga", 0.6672, 0.666, 0.5426], ["Ga", 0.8343, 0.0006, 0.543], ["Ga", 0.6665, 0.1661, 0.5426], ["Ga", 0.8337, 0.499, 0.5437], ["Ga", 0.0004, 0.8327, 0.5428], ["Ga", 0.0, 0.3333, 0.5432], ["N", 0.0, 0.5, 0.5292], ["N", 0.1667, 0.8333, 0.5292], ["N", 0.0, 0.0, 0.5292], ["N", 0.1667, 0.3333, 0.5292], ["N", 0.3333, 0.6667, 0.5292], ["N", 0.3333, 0.1667, 0.5292], ["N", 0.5, 0.5, 0.5292], ["N", 0.6667, 0.8333, 0.5292], ["N", 0.5, 0.0, 0.5292], ["N", 0.6667, 0.3333, 0.5292], ["N", 0.8333, 0.6667, 0.5292], ["N", 0.8333, 0.1667, 0.5292], ["Ga", 0.0, 0.5, 0.4875], ["Ga", 0.1667, 0.8333, 0.4875], ["Ga", 0.0, 0.0, 0.4875], ["Ga", 0.1667, 0.3333, 0.4875], ["Ga", 0.3333, 0.6667, 0.4875], ["Ga", 0.3333, 0.1667, 0.4875], ["Ga", 0.5, 0.5, 0.4875], ["Ga", 0.6667, 0.8333, 0.4875], ["Ga", 0.5, 0.0, 0.4875], ["Ga", 0.6667, 0.3333, 0.4875], ["Ga", 0.8333, 0.6667, 0.4875], ["Ga", 0.8333, 0.1667, 0.4875], ["N", 0.1667, 0.6667, 0.4738], ["N", 0.3333, 1.0, 0.4738], ["N", 0.1667, 0.1667, 0.4738], ["N", 0.3333, 0.5, 0.4738], ["N", 0.5, 0.8333, 0.4738], ["N", 0.5, 0.3333, 0.4738], ["N", 0.6667, 0.6667, 0.4738], ["N", 0.8333, 1.0, 0.4738], ["N", 0.6667, 0.1667, 0.4738], ["N", 0.8333, 0.5, 0.4738], ["N", 0.0, 0.8333, 0.4738], ["N", 1.0, 0.3333, 0.4738], ["Ga", 0.1667, 0.6667, 0.4321], ["Ga", 0.3333, 1.0, 0.4321], ["Ga", 0.1667, 0.1667, 0.4321], ["Ga", 0.3333, 0.5, 0.4321], ["Ga", 0.5, 0.8333, 0.4321], ["Ga", 0.5, 0.3333, 0.4321], ["Ga", 0.6667, 0.6667, 0.4321], ["Ga", 0.8333, 1.0, 0.4321], ["Ga", 0.6667, 0.1667, 0.4321], ["Ga", 0.8333, 0.5, 0.4321], ["Ga", 0.0, 0.8333, 0.4321], ["Ga", 1.0, 0.3333, 0.4321], ["N", 0.0, 0.5, 0.4184], ["N", 0.1667, 0.8333, 0.4184], ["N", 0.0, 0.0, 0.4184], ["N", 0.1667, 0.3333, 0.4184], ["N", 0.3333, 0.6667, 0.4184], ["N", 0.3333, 0.1667, 0.4184], ["N", 0.5, 0.5, 0.4184], ["N", 0.6667, 0.8333, 0.4184], ["N", 0.5, 0.0, 0.4184], ["N", 0.6667, 0.3333, 0.4184], ["N", 0.8333, 0.6667, 0.4184], ["N", 0.8333, 0.1667, 0.4184], ["Ga", 0.0, 0.5, 0.3767], ["Ga", 0.1667, 0.8333, 0.3767], ["Ga", 0.0, 0.0, 0.3767], ["Ga", 0.1667, 0.3333, 0.3767], ["Ga", 0.3333, 0.6667, 0.3767], ["Ga", 0.3333, 0.1667, 0.3767], ["Ga", 0.5, 0.5, 0.3767], ["Ga", 0.6667, 0.8333, 0.3767], ["Ga", 0.5, 0.0, 0.3767], ["Ga", 0.6667, 0.3333, 0.3767], ["Ga", 0.8333, 0.6667, 0.3767], ["Ga", 0.8333, 0.1667, 0.3767], ["N", 0.1667, 0.6667, 0.3631], ["N", 0.3333, 1.0, 0.3631], ["N", 0.1667, 0.1667, 0.3631], ["N", 0.3333, 0.5, 0.3631], ["N", 0.5, 0.8333, 0.3631], ["N", 0.5, 0.3333, 0.3631], ["N", 0.6667, 0.6667, 0.3631], ["N", 0.8333, 1.0, 0.3631], ["N", 0.6667, 0.1667, 0.3631], ["N", 0.8333, 0.5, 0.3631], ["N", 0.0, 0.8333, 0.3631], ["N", 1.0, 0.3333, 0.3631], ["H", 0.3333, 1.0, 0.3413], ["H", 0.1667, 0.1667, 0.3413], ["H", 0.3333, 0.5, 0.3413], ["H", 0.5, 0.8333, 0.3413], ["H", 0.6667, 0.6667, 0.3413], ["H", 0.6667, 0.1667, 0.3413], ["H", 0.8333, 0.5, 0.3413], ["H", 0.0, 0.8333, 0.3413], ["H", 1.0, 0.3333, 0.3413], ["Ga", 0.9976, 0.5067, 0.0011], ["Ga", 0.1606, 0.8358, 0.999], ["Ga", 0.9921, 0.9981, 0.9981], ["Ga", 0.1649, 0.3364, 0.0066], ["Ga", 0.3312, 0.6757, 0.9981], ["Ga", 0.3338, 0.1696, 0.0008], ["Ga", 0.4966, 0.5008, 0.9981], ["Ga", 0.6664, 0.8398, 0.9977], ["Ga", 0.497, 0.0012, 0.9996], ["Ga", 0.6633, 0.334, 0.0023], ["Ga", 0.833, 0.6688, 0.0024], ["Ga", 0.8294, 0.1672, 0.0015], ["N", 0.1646, 0.6707, 0.0136], ["N", 0.329, 0.0002, 0.0136], ["N", 0.1629, 0.1668, 0.0124], ["N", 0.3317, 0.5067, 0.0125], ["N", 0.4997, 0.8358, 0.013], ["N", 0.4977, 0.3382, 0.0144], ["N", 0.6624, 0.6692, 0.0121], ["N", 0.8314, 0.0029, 0.014], ["N", 0.6621, 0.1655, 0.0146], ["N", 0.8294, 0.4995, 0.0154], ["N", 0.9993, 0.8394, 0.0145], ["N", 0.9988, 0.3379, 0.0143], ["Ga", 0.167, 0.6678, 0.055], ["Ga", 0.3328, 0.9992, 0.055], ["Ga", 0.1657, 0.1643, 0.0555], ["Ga", 0.3353, 0.5032, 0.0554], ["Ga", 0.5007, 0.8341, 0.0546], ["Ga", 0.5, 0.3344, 0.0555], ["Ga", 0.6659, 0.6675, 0.0545], ["Ga", 0.833, 0.9996, 0.0551], ["Ga", 0.6654, 0.1658, 0.0557], ["Ga", 0.8329, 0.4999, 0.0562], ["Ga", 0.001, 0.8346, 0.0554], ["Ga", 0.9984, 0.3339, 0.0563], ["N", 0.0, 0.5, 0.069], ["N", 0.1667, 0.8333, 0.069], ["N", 0.0, 0.0, 0.069], ["N", 0.1667, 0.3333, 0.069], ["N", 0.3333, 0.6667, 0.069], ["N", 0.3333, 0.1667, 0.069], ["N", 0.5, 0.5, 0.069], ["N", 0.6667, 0.8333, 0.069], ["N", 0.5, 0.0, 0.069], ["N", 0.6667, 0.3333, 0.069], ["N", 0.8333, 0.6667, 0.069], ["N", 0.8333, 0.1667, 0.069], ["Ga", 0.0, 0.5, 0.1107], ["Ga", 0.1667, 0.8333, 0.1107], ["Ga", 0.0, 0.0, 0.1107], ["Ga", 0.1667, 0.3333, 0.1107], ["Ga", 0.3333, 0.6667, 0.1107], ["Ga", 0.3333, 0.1667, 0.1107], ["Ga", 0.5, 0.5, 0.1107], ["Ga", 0.6667, 0.8333, 0.1107], ["Ga", 0.5, 0.0, 0.1107], ["Ga", 0.6667, 0.3333, 0.1107], ["Ga", 0.8333, 0.6667, 0.1107], ["Ga", 0.8333, 0.1667, 0.1107], ["N", 0.1667, 0.6667, 0.1244], ["N", 0.3333, 1.0, 0.1244], ["N", 0.1667, 0.1667, 0.1244], ["N", 0.3333, 0.5, 0.1244], ["N", 0.5, 0.8333, 0.1244], ["N", 0.5, 0.3333, 0.1244], ["N", 0.6667, 0.6667, 0.1244], ["N", 0.8333, 1.0, 0.1244], ["N", 0.6667, 0.1667, 0.1244], ["N", 0.8333, 0.5, 0.1244], ["N", 0.0, 0.8333, 0.1244], ["N", 1.0, 0.3333, 0.1244], ["Ga", 0.1667, 0.6667, 0.1661], ["Ga", 0.3333, 1.0, 0.1661], ["Ga", 0.1667, 0.1667, 0.1661], ["Ga", 0.3333, 0.5, 0.1661], ["Ga", 0.5, 0.8333, 0.1661], ["Ga", 0.5, 0.3333, 0.1661], ["Ga", 0.6667, 0.6667, 0.1661], ["Ga", 0.8333, 1.0, 0.1661], ["Ga", 0.6667, 0.1667, 0.1661], ["Ga", 0.8333, 0.5, 0.1661], ["Ga", 0.0, 0.8333, 0.1661], ["Ga", 1.0, 0.3333, 0.1661], ["N", 0.0, 0.5, 0.1798], ["N", 0.1667, 0.8333, 0.1798], ["N", 0.0, 0.0, 0.1798], ["N", 0.1667, 0.3333, 0.1798], ["N", 0.3333, 0.6667, 0.1798], ["N", 0.3333, 0.1667, 0.1798], ["N", 0.5, 0.5, 0.1798], ["N", 0.6667, 0.8333, 0.1798], ["N", 0.5, 0.0, 0.1798], ["N", 0.6667, 0.3333, 0.1798], ["N", 0.8333, 0.6667, 0.1798], ["N", 0.8333, 0.1667, 0.1798], ["Ga", 0.0, 0.5, 0.2215], ["Ga", 0.1667, 0.8333, 0.2215], ["Ga", 0.0, 0.0, 0.2215], ["Ga", 0.1667, 0.3333, 0.2215], ["Ga", 0.3333, 0.6667, 0.2215], ["Ga", 0.3333, 0.1667, 0.2215], ["Ga", 0.5, 0.5, 0.2215], ["Ga", 0.6667, 0.8333, 0.2215], ["Ga", 0.5, 0.0, 0.2215], ["Ga", 0.6667, 0.3333, 0.2215], ["Ga", 0.8333, 0.6667, 0.2215], ["Ga", 0.8333, 0.1667, 0.2215], ["N", 0.1667, 0.6667, 0.2351], ["N", 0.3333, 1.0, 0.2351], ["N", 0.1667, 0.1667, 0.2351], ["N", 0.3333, 0.5, 0.2351], ["N", 0.5, 0.8333, 0.2351], ["N", 0.5, 0.3333, 0.2351], ["N", 0.6667, 0.6667, 0.2351], ["N", 0.8333, 1.0, 0.2351], ["N", 0.6667, 0.1667, 0.2351], ["N", 0.8333, 0.5, 0.2351], ["N", 0.0, 0.8333, 0.2351], ["N", 1.0, 0.3333, 0.2351], ["H", 0.3333, 1.0, 0.2569], ["H", 0.1667, 0.1667, 0.2569], ["H", 0.3333, 0.5, 0.2569], ["H", 0.5, 0.8333, 0.2569], ["H", 0.6667, 0.6667, 0.2569], ["H", 0.6667, 0.1667, 0.2569], ["H", 0.8333, 0.5, 0.2569], ["H", 0.0, 0.8333, 0.2569], ["H", 1.0, 0.3333, 0.2569], ["O", 0.5224, 0.983, 0.6366], ["O", 0.0454, 0.491, 0.6923], ["O", 0.9437, 0.8244, 0.9153], ["O", 0.3424, 0.7645, 0.6891], ["O", 0.8444, 0.211, 0.9637], ["O", 0.6629, 0.3163, 0.9631], ["Ta", 0.3297, 0.4, 0.6622], ["O", 0.6866, 0.8776, 0.9594], ["O", 0.524, 0.3395, 0.915], ["O", 0.4767, 0.0096, 0.9604], ["Mg", 0.1115, 0.9839, 0.8022], ["O", 0.317, 0.1208, 0.802], ["Ta", 0.7719, 0.9417, 0.8258], ["O", 0.7459, 0.7499, 0.7412], ["O", 0.0957, 0.3116, 0.8694], ["Ta", 0.0801, 0.2366, 0.8301], ["Ta", 0.8759, 0.4563, 0.7151], ["O", 0.0476, 0.5053, 0.6384], ["Mg", 0.5787, 0.0713, 0.8312], ["Ta", 0.6122, 0.6722, 0.7702], ["Ta", 0.4838, 0.1691, 0.9381], ["O", 0.9865, 0.5968, 0.7438], ["O", 0.6042, 0.9081, 0.8473], ["O", 0.934, 0.5487, 0.7999], ["O", 0.4947, 0.6222, 0.8473], ["O", 0.1548, 0.7956, 0.6377], ["O", 0.1675, 0.3293, 0.6381], ["O", 0.5531, 0.701, 0.6874], ["O", 0.7661, 0.7746, 0.8399], ["Ta", 0.1607, 0.6512, 0.6665], ["O", 0.63, 0.5254, 0.8816], ["O", 0.8174, 0.3052, 0.8652], ["O", 0.63, 0.275, 0.6368], ["O", 0.1719, 0.9843, 0.6835], ["O", 0.6491, 0.573, 0.7974], ["O", 0.7702, 0.531, 0.705], ["Ta", 0.9764, 0.6948, 0.9328], ["Ta", 0.3687, 0.1874, 0.8377], ["Ta", 0.8189, 0.8973, 0.9315], ["O", 0.3407, 0.6904, 0.6387], ["O", 0.8406, 0.5108, 0.9145], ["O", 0.8963, 0.8588, 0.687], ["Mg", 0.7224, 0.6838, 0.702], ["O", 0.6765, 0.8365, 0.8962], ["Ta", 0.9203, 0.2215, 0.8857], ["O", 0.2291, 0.3805, 0.8134], ["O", 0.8053, 0.0693, 0.7509], ["O", 0.9832, 0.0605, 0.8071], ["Ta", 0.6834, 0.3741, 0.8848], ["Ta", 0.5081, 0.7619, 0.8788], ["O", 0.485, 0.1055, 0.6875], ["Ta", 0.7127, 0.1442, 0.7668], ["O", 0.5284, 0.028, 0.7541], ["Ta", 0.0339, 0.0614, 0.6972], ["O", 0.5514, 0.235, 0.8612], ["O", 0.0291, 0.9772, 0.6359], ["Ta", 0.3117, 0.8352, 0.9337], ["O", 0.8541, 0.6801, 0.6375], ["Mg", 0.8868, 0.9397, 0.7589], ["O", 0.1535, 0.8287, 0.9594], ["O", 0.4297, 0.8372, 0.9034], ["Ta", 0.0612, 0.7112, 0.7758], ["O", 0.1451, 0.7165, 0.9136], ["O", 0.9962, 0.8354, 0.7739], ["Ta", 0.2813, 0.828, 0.8302], ["Ta", 0.3477, 0.1465, 0.6739], ["Ta", 0.8397, 0.3481, 0.9422], ["O", 0.4311, 0.5881, 0.9027], ["Ta", 0.3893, 0.6274, 0.7184], ["O", 0.3123, 0.7049, 0.8521], ["O", 0.4776, 0.3824, 0.8324], ["O", 0.0455, 0.0588, 0.7351], ["O", 0.8219, 0.1833, 0.6375], ["O", 0.3685, 0.0053, 0.8482], ["O", 0.7358, 0.8493, 0.7887], ["O", 0.9696, 0.3543, 0.9148], ["O", 0.4781, 0.5503, 0.7397], ["O", 0.8726, 0.6727, 0.9653], ["O", 0.4628, 0.504, 0.635], ["Mg", 0.3299, 0.5806, 0.8199], ["O", 0.9542, 0.1634, 0.6878], ["O", 0.8819, 0.0742, 0.9113], ["O", 0.9789, 0.5085, 0.9619], ["O", 0.6272, 0.9811, 0.6827], ["O", 0.3625, 0.1864, 0.9624], ["O", 0.2165, 0.22, 0.6852], ["O", 0.435, 0.9185, 0.8039], ["O", 0.8825, 0.0884, 0.853], ["O", 0.3315, 0.1494, 0.6355], ["O", 0.2818, 0.4996, 0.6875], ["O", 0.7884, 0.3164, 0.7449], ["O", 0.4614, 0.4815, 0.9596], ["O", 0.505, 0.8133, 0.7358], ["Ta", 0.0006, 0.8217, 0.658], ["Ta", 0.3846, 0.806, 0.7683], ["O", 0.6852, 0.2632, 0.8043], ["O", 0.4588, 0.6895, 0.7874], ["O", 0.6534, 0.8203, 0.635], ["O", 0.459, 0.347, 0.6782], ["O", 0.3539, 0.0218, 0.9165], ["Ta", 0.5237, 0.8158, 0.6598], ["Mg", 0.4926, 0.9637, 0.7126], ["Mg", 0.9855, 0.3199, 0.6635], ["O", 0.9655, 0.3225, 0.8191], ["O", 0.1921, 0.1539, 0.8482], ["O", 0.2224, 0.683, 0.7972], ["O", 0.1138, 0.8191, 0.8195], ["O", 0.7706, 0.4912, 0.8477], ["O", 0.6781, 0.2334, 0.9138], ["Ta", 0.5356, 0.5268, 0.9225], ["O", 0.695, 0.6798, 0.9322], ["O", 0.2406, 0.841, 0.7569], ["O", 0.3317, 0.7178, 0.9601], ["O", 0.0511, 0.7134, 0.6844], ["Ta", 0.843, 0.394, 0.8231], ["Ta", 0.6322, 0.5709, 0.8401], ["Ta", 0.6656, 0.1601, 0.6604], ["O", 0.788, 0.2937, 0.6867], ["O", 0.2645, 0.6198, 0.7451], ["O", 0.7204, 0.0642, 0.8043], ["O", 0.9602, 0.9803, 0.96]]}, "structure_after_r2scan": {"lattice_angstrom": [[9.567, 5.524, 0.0], [-9.567, 5.524, 0.0], [0.0, 0.0, 46.903]], "sites_fractional": [["Ga", 0.0066, 0.4992, 0.5997], ["Ga", 0.1687, 0.8281, 0.598], ["Ga", 0.005, 0.9974, 0.598], ["Ga", 0.1676, 0.3316, 0.5984], ["Ga", 0.3351, 0.6662, 0.5984], ["Ga", 0.3347, 0.1642, 0.5968], ["Ga", 0.4993, 0.5002, 0.597], ["Ga", 0.6692, 0.8309, 0.5963], ["Ga", 0.5026, 0.9957, 0.5979], ["Ga", 0.6632, 0.3259, 0.5987], ["Ga", 0.8352, 0.664, 0.5982], ["Ga", 0.8328, 0.1653, 0.598], ["N", 0.1688, 0.6639, 0.5841], ["N", 0.3349, 0.9964, 0.585], ["N", 0.1688, 0.1663, 0.5843], ["N", 0.3313, 0.4992, 0.5841], ["N", 0.5011, 0.8297, 0.5836], ["N", 0.5012, 0.3333, 0.5845], ["N", 0.6694, 0.6635, 0.5842], ["N", 0.8379, 0.0001, 0.5852], ["N", 0.6666, 0.1629, 0.5836], ["N", 0.8347, 0.4945, 0.5865], ["N", 0.0027, 0.8294, 0.5839], ["N", 0.001, 0.3311, 0.585], ["Ga", 0.167, 0.6662, 0.5429], ["Ga", 0.3335, 0.999, 0.543], ["Ga", 0.1668, 0.167, 0.5429], ["Ga", 0.3325, 0.5002, 0.5428], ["Ga", 0.4995, 0.8327, 0.5426], ["Ga", 0.5006, 0.3336, 0.5429], ["Ga", 0.6673, 0.6661, 0.5427], ["Ga", 0.8344, 0.0007, 0.5431], ["Ga", 0.6666, 0.1661, 0.5427], ["Ga", 0.8338, 0.4991, 0.5439], ["Ga", 0.0005, 0.8328, 0.5428], ["Ga", 0.0003, 0.3334, 0.5433], ["N", 0.0, 0.5, 0.5292], ["N", 0.1667, 0.8333, 0.5292], ["N", 0.0, 0.0, 0.5292], ["N", 0.1667, 0.3333, 0.5292], ["N", 0.3333, 0.6667, 0.5292], ["N", 0.3333, 0.1667, 0.5292], ["N", 0.5, 0.5, 0.5292], ["N", 0.6667, 0.8333, 0.5292], ["N", 0.5, 0.0, 0.5292], ["N", 0.6667, 0.3333, 0.5292], ["N", 0.8333, 0.6667, 0.5292], ["N", 0.8333, 0.1667, 0.5292], ["Ga", 0.0, 0.5, 0.4875], ["Ga", 0.1667, 0.8333, 0.4875], ["Ga", 0.0, 0.0, 0.4875], ["Ga", 0.1667, 0.3333, 0.4875], ["Ga", 0.3333, 0.6667, 0.4875], ["Ga", 0.3333, 0.1667, 0.4875], ["Ga", 0.5, 0.5, 0.4875], ["Ga", 0.6667, 0.8333, 0.4875], ["Ga", 0.5, 0.0, 0.4875], ["Ga", 0.6667, 0.3333, 0.4875], ["Ga", 0.8333, 0.6667, 0.4875], ["Ga", 0.8333, 0.1667, 0.4875], ["N", 0.1667, 0.6667, 0.4738], ["N", 0.3333, 1.0, 0.4738], ["N", 0.1667, 0.1667, 0.4738], ["N", 0.3333, 0.5, 0.4738], ["N", 0.5, 0.8333, 0.4738], ["N", 0.5, 0.3333, 0.4738], ["N", 0.6667, 0.6667, 0.4738], ["N", 0.8333, 1.0, 0.4738], ["N", 0.6667, 0.1667, 0.4738], ["N", 0.8333, 0.5, 0.4738], ["N", 0.0, 0.8333, 0.4738], ["N", 1.0, 0.3333, 0.4738], ["Ga", 0.1667, 0.6667, 0.4321], ["Ga", 0.3333, 1.0, 0.4321], ["Ga", 0.1667, 0.1667, 0.4321], ["Ga", 0.3333, 0.5, 0.4321], ["Ga", 0.5, 0.8333, 0.4321], ["Ga", 0.5, 0.3333, 0.4321], ["Ga", 0.6667, 0.6667, 0.4321], ["Ga", 0.8333, 1.0, 0.4321], ["Ga", 0.6667, 0.1667, 0.4321], ["Ga", 0.8333, 0.5, 0.4321], ["Ga", 0.0, 0.8333, 0.4321], ["Ga", 1.0, 0.3333, 0.4321], ["N", 0.0, 0.5, 0.4184], ["N", 0.1667, 0.8333, 0.4184], ["N", 0.0, 0.0, 0.4184], ["N", 0.1667, 0.3333, 0.4184], ["N", 0.3333, 0.6667, 0.4184], ["N", 0.3333, 0.1667, 0.4184], ["N", 0.5, 0.5, 0.4184], ["N", 0.6667, 0.8333, 0.4184], ["N", 0.5, 0.0, 0.4184], ["N", 0.6667, 0.3333, 0.4184], ["N", 0.8333, 0.6667, 0.4184], ["N", 0.8333, 0.1667, 0.4184], ["Ga", 0.0, 0.5, 0.3767], ["Ga", 0.1667, 0.8333, 0.3767], ["Ga", 0.0, 0.0, 0.3767], ["Ga", 0.1667, 0.3333, 0.3767], ["Ga", 0.3333, 0.6667, 0.3767], ["Ga", 0.3333, 0.1667, 0.3767], ["Ga", 0.5, 0.5, 0.3767], ["Ga", 0.6667, 0.8333, 0.3767], ["Ga", 0.5, 0.0, 0.3767], ["Ga", 0.6667, 0.3333, 0.3767], ["Ga", 0.8333, 0.6667, 0.3767], ["Ga", 0.8333, 0.1667, 0.3767], ["N", 0.1667, 0.6667, 0.3631], ["N", 0.3333, 1.0, 0.3631], ["N", 0.1667, 0.1667, 0.3631], ["N", 0.3333, 0.5, 0.3631], ["N", 0.5, 0.8333, 0.3631], ["N", 0.5, 0.3333, 0.3631], ["N", 0.6667, 0.6667, 0.3631], ["N", 0.8333, 1.0, 0.3631], ["N", 0.6667, 0.1667, 0.3631], ["N", 0.8333, 0.5, 0.3631], ["N", 0.0, 0.8333, 0.3631], ["N", 1.0, 0.3333, 0.3631], ["H", 0.3333, 1.0, 0.3413], ["H", 0.1667, 0.1667, 0.3413], ["H", 0.3333, 0.5, 0.3413], ["H", 0.5, 0.8333, 0.3413], ["H", 0.6667, 0.6667, 0.3413], ["H", 0.6667, 0.1667, 0.3413], ["H", 0.8333, 0.5, 0.3413], ["H", 0.0, 0.8333, 0.3413], ["H", 1.0, 0.3333, 0.3413], ["Ga", 0.9982, 0.5062, 0.0012], ["Ga", 0.1615, 0.8354, 0.9989], ["Ga", 0.9929, 0.9975, 0.9979], ["Ga", 0.1658, 0.3363, 0.0061], ["Ga", 0.332, 0.6753, 0.998], ["Ga", 0.3349, 0.1693, 0.0005], ["Ga", 0.4975, 0.5004, 0.998], ["Ga", 0.6674, 0.839, 0.9977], ["Ga", 0.4981, 0.0009, 0.9996], ["Ga", 0.6641, 0.3338, 0.0021], ["Ga", 0.8339, 0.6685, 0.0022], ["Ga", 0.8301, 0.1668, 0.0017], ["N", 0.1655, 0.6706, 0.0136], ["N", 0.3302, 0.0001, 0.0135], ["N", 0.164, 0.1667, 0.0123], ["N", 0.3326, 0.5065, 0.0124], ["N", 0.5008, 0.8357, 0.0129], ["N", 0.4985, 0.3377, 0.0142], ["N", 0.6634, 0.6687, 0.0121], ["N", 0.8324, 0.0025, 0.014], ["N", 0.6627, 0.1653, 0.0147], ["N", 0.8302, 0.4994, 0.0154], ["N", 0.0003, 0.8389, 0.0144], ["N", 0.9999, 0.3378, 0.0143], ["Ga", 0.1671, 0.6679, 0.055], ["Ga", 0.3329, 0.9992, 0.0549], ["Ga", 0.1658, 0.1643, 0.0553], ["Ga", 0.3354, 0.5032, 0.0552], ["Ga", 0.5009, 0.8342, 0.0545], ["Ga", 0.5001, 0.3344, 0.0554], ["Ga", 0.666, 0.6674, 0.0544], ["Ga", 0.833, 0.9994, 0.0551], ["Ga", 0.6653, 0.1658, 0.0557], ["Ga", 0.8328, 0.4999, 0.0561], ["Ga", 0.001, 0.8346, 0.0553], ["Ga", 0.9987, 0.334, 0.0562], ["N", 0.0, 0.5, 0.069], ["N", 0.1667, 0.8333, 0.069], ["N", 0.0, 0.0, 0.069], ["N", 0.1667, 0.3333, 0.069], ["N", 0.3333, 0.6667, 0.069], ["N", 0.3333, 0.1667, 0.069], ["N", 0.5, 0.5, 0.069], ["N", 0.6667, 0.8333, 0.069], ["N", 0.5, 0.0, 0.069], ["N", 0.6667, 0.3333, 0.069], ["N", 0.8333, 0.6667, 0.069], ["N", 0.8333, 0.1667, 0.069], ["Ga", 0.0, 0.5, 0.1107], ["Ga", 0.1667, 0.8333, 0.1107], ["Ga", 0.0, 0.0, 0.1107], ["Ga", 0.1667, 0.3333, 0.1107], ["Ga", 0.3333, 0.6667, 0.1107], ["Ga", 0.3333, 0.1667, 0.1107], ["Ga", 0.5, 0.5, 0.1107], ["Ga", 0.6667, 0.8333, 0.1107], ["Ga", 0.5, 0.0, 0.1107], ["Ga", 0.6667, 0.3333, 0.1107], ["Ga", 0.8333, 0.6667, 0.1107], ["Ga", 0.8333, 0.1667, 0.1107], ["N", 0.1667, 0.6667, 0.1244], ["N", 0.3333, 1.0, 0.1244], ["N", 0.1667, 0.1667, 0.1244], ["N", 0.3333, 0.5, 0.1244], ["N", 0.5, 0.8333, 0.1244], ["N", 0.5, 0.3333, 0.1244], ["N", 0.6667, 0.6667, 0.1244], ["N", 0.8333, 1.0, 0.1244], ["N", 0.6667, 0.1667, 0.1244], ["N", 0.8333, 0.5, 0.1244], ["N", 0.0, 0.8333, 0.1244], ["N", 1.0, 0.3333, 0.1244], ["Ga", 0.1667, 0.6667, 0.1661], ["Ga", 0.3333, 1.0, 0.1661], ["Ga", 0.1667, 0.1667, 0.1661], ["Ga", 0.3333, 0.5, 0.1661], ["Ga", 0.5, 0.8333, 0.1661], ["Ga", 0.5, 0.3333, 0.1661], ["Ga", 0.6667, 0.6667, 0.1661], ["Ga", 0.8333, 1.0, 0.1661], ["Ga", 0.6667, 0.1667, 0.1661], ["Ga", 0.8333, 0.5, 0.1661], ["Ga", 0.0, 0.8333, 0.1661], ["Ga", 1.0, 0.3333, 0.1661], ["N", 0.0, 0.5, 0.1798], ["N", 0.1667, 0.8333, 0.1798], ["N", 0.0, 0.0, 0.1798], ["N", 0.1667, 0.3333, 0.1798], ["N", 0.3333, 0.6667, 0.1798], ["N", 0.3333, 0.1667, 0.1798], ["N", 0.5, 0.5, 0.1798], ["N", 0.6667, 0.8333, 0.1798], ["N", 0.5, 0.0, 0.1798], ["N", 0.6667, 0.3333, 0.1798], ["N", 0.8333, 0.6667, 0.1798], ["N", 0.8333, 0.1667, 0.1798], ["Ga", 0.0, 0.5, 0.2215], ["Ga", 0.1667, 0.8333, 0.2215], ["Ga", 0.0, 0.0, 0.2215], ["Ga", 0.1667, 0.3333, 0.2215], ["Ga", 0.3333, 0.6667, 0.2215], ["Ga", 0.3333, 0.1667, 0.2215], ["Ga", 0.5, 0.5, 0.2215], ["Ga", 0.6667, 0.8333, 0.2215], ["Ga", 0.5, 0.0, 0.2215], ["Ga", 0.6667, 0.3333, 0.2215], ["Ga", 0.8333, 0.6667, 0.2215], ["Ga", 0.8333, 0.1667, 0.2215], ["N", 0.1667, 0.6667, 0.2351], ["N", 0.3333, 1.0, 0.2351], ["N", 0.1667, 0.1667, 0.2351], ["N", 0.3333, 0.5, 0.2351], ["N", 0.5, 0.8333, 0.2351], ["N", 0.5, 0.3333, 0.2351], ["N", 0.6667, 0.6667, 0.2351], ["N", 0.8333, 1.0, 0.2351], ["N", 0.6667, 0.1667, 0.2351], ["N", 0.8333, 0.5, 0.2351], ["N", 0.0, 0.8333, 0.2351], ["N", 1.0, 0.3333, 0.2351], ["H", 0.3333, 1.0, 0.2569], ["H", 0.1667, 0.1667, 0.2569], ["H", 0.3333, 0.5, 0.2569], ["H", 0.5, 0.8333, 0.2569], ["H", 0.6667, 0.6667, 0.2569], ["H", 0.6667, 0.1667, 0.2569], ["H", 0.8333, 0.5, 0.2569], ["H", 0.0, 0.8333, 0.2569], ["H", 1.0, 0.3333, 0.2569], ["O", 0.5244, 0.985, 0.6367], ["O", 0.0495, 0.4939, 0.6926], ["O", 0.9467, 0.8218, 0.9149], ["O", 0.3463, 0.7687, 0.6889], ["O", 0.8431, 0.2065, 0.9639], ["O", 0.6644, 0.3154, 0.963], ["Ta", 0.3325, 0.4026, 0.6624], ["O", 0.6886, 0.8727, 0.9593], ["O", 0.5275, 0.3347, 0.9144], ["O", 0.4814, 0.0077, 0.9602], ["Mg", 0.1163, 0.9854, 0.8013], ["O", 0.3199, 0.1226, 0.8024], ["Ta", 0.7788, 0.9444, 0.8261], ["O", 0.7474, 0.7547, 0.7409], ["O", 0.1022, 0.3134, 0.8708], ["Ta", 0.0895, 0.2399, 0.8317], ["Ta", 0.8784, 0.46, 0.7154], ["O", 0.051, 0.507, 0.6384], ["Mg", 0.5821, 0.0697, 0.8329], ["Ta", 0.6166, 0.6765, 0.7704], ["Ta", 0.4871, 0.1658, 0.938], ["O", 0.9915, 0.6002, 0.7437], ["O", 0.6087, 0.9064, 0.8476], ["O", 0.9435, 0.5523, 0.8003], ["O", 0.4999, 0.6221, 0.847], ["O", 0.1578, 0.7978, 0.6377], ["O", 0.1702, 0.3302, 0.6383], ["O", 0.5556, 0.7045, 0.6875], ["O", 0.7712, 0.7761, 0.8399], ["Ta", 0.1642, 0.6527, 0.6667], ["O", 0.6317, 0.5218, 0.8814], ["O", 0.8292, 0.3144, 0.8663], ["O", 0.6307, 0.2751, 0.6366], ["O", 0.1745, 0.988, 0.6829], ["O", 0.6535, 0.5763, 0.7973], ["O", 0.7723, 0.5337, 0.7054], ["Ta", 0.9777, 0.6924, 0.9331], ["Ta", 0.3751, 0.188, 0.838], ["Ta", 0.8216, 0.8944, 0.9314], ["O", 0.3436, 0.693, 0.6384], ["O", 0.8417, 0.5074, 0.9147], ["O", 0.8996, 0.8597, 0.6871], ["Mg", 0.7244, 0.6863, 0.7021], ["O", 0.6789, 0.8362, 0.8964], ["Ta", 0.9256, 0.2223, 0.8865], ["O", 0.2357, 0.3825, 0.8142], ["O", 0.8104, 0.0748, 0.7519], ["O", 0.9911, 0.0635, 0.8089], ["Ta", 0.6897, 0.3752, 0.8846], ["Ta", 0.5108, 0.7589, 0.8788], ["O", 0.4904, 0.1107, 0.6877], ["Ta", 0.7182, 0.1502, 0.7679], ["O", 0.5342, 0.0329, 0.7549], ["Ta", 0.0374, 0.0629, 0.697], ["O", 0.5618, 0.2338, 0.8603], ["O", 0.0316, 0.9787, 0.6359], ["Ta", 0.3126, 0.8321, 0.9335], ["O", 0.8578, 0.6819, 0.6373], ["Mg", 0.888, 0.9412, 0.7583], ["O", 0.1541, 0.8272, 0.9594], ["O", 0.4298, 0.8319, 0.9036], ["Ta", 0.0661, 0.7139, 0.7758], ["O", 0.1453, 0.7122, 0.9138], ["O", 0.9991, 0.8367, 0.7734], ["Ta", 0.2835, 0.8281, 0.8307], ["Ta", 0.3526, 0.1516, 0.6743], ["Ta", 0.8414, 0.3447, 0.9423], ["O", 0.4345, 0.585, 0.9023], ["Ta", 0.3919, 0.6314, 0.7188], ["O", 0.3169, 0.7043, 0.8522], ["O", 0.4865, 0.3827, 0.8323], ["O", 0.0475, 0.061, 0.735], ["O", 0.8244, 0.1849, 0.6373], ["O", 0.3709, 0.005, 0.8489], ["O", 0.7432, 0.853, 0.789], ["O", 0.9762, 0.3534, 0.9161], ["O", 0.48, 0.5541, 0.7401], ["O", 0.8706, 0.6722, 0.965], ["O", 0.4657, 0.505, 0.6351], ["Mg", 0.3359, 0.5841, 0.8197], ["O", 0.9567, 0.1628, 0.6868], ["O", 0.8855, 0.0725, 0.9118], ["O", 0.978, 0.5074, 0.9621], ["O", 0.6318, 0.9853, 0.6826], ["O", 0.3658, 0.1835, 0.9621], ["O", 0.2214, 0.2241, 0.686], ["O", 0.4389, 0.9223, 0.8048], ["O", 0.8858, 0.0935, 0.8536], ["O", 0.3347, 0.1579, 0.6359], ["O", 0.2859, 0.5053, 0.6872], ["O", 0.7909, 0.32, 0.7447], ["O", 0.4639, 0.479, 0.9596], ["O", 0.5085, 0.8185, 0.7356], ["Ta", 0.0034, 0.823, 0.658], ["Ta", 0.3912, 0.8136, 0.7687], ["O", 0.6982, 0.2709, 0.8039], ["O", 0.4656, 0.6962, 0.7875], ["O", 0.6542, 0.8215, 0.635], ["O", 0.4625, 0.3512, 0.6788], ["O", 0.3561, 0.0186, 0.9163], ["Ta", 0.5258, 0.8187, 0.6599], ["Mg", 0.5024, 0.9722, 0.7131], ["Mg", 0.9871, 0.3227, 0.6637], ["O", 0.9747, 0.3261, 0.8203], ["O", 0.2033, 0.1607, 0.8501], ["O", 0.2291, 0.6875, 0.7975], ["O", 0.1184, 0.8223, 0.8192], ["O", 0.7773, 0.4948, 0.8479], ["O", 0.6829, 0.2303, 0.9138], ["Ta", 0.5362, 0.5215, 0.9223], ["O", 0.6958, 0.6756, 0.931], ["O", 0.2465, 0.8475, 0.7576], ["O", 0.3316, 0.7142, 0.9601], ["O", 0.0529, 0.7142, 0.6843], ["Ta", 0.8533, 0.3982, 0.8237], ["Ta", 0.6384, 0.5717, 0.8398], ["Ta", 0.6696, 0.1633, 0.6604], ["O", 0.7934, 0.2992, 0.6861], ["O", 0.2698, 0.6261, 0.7458], ["O", 0.7225, 0.0648, 0.8051], ["O", 0.9635, 0.9785, 0.9598]]}, "definitions": "The barrier for holes is the channel's valence edge less the insulator's, and that for electrons is the insulator's conduction edge less the channel's. By our own rule, the glass's valence edge passes over one filled level for every 20 anions, which in oxides usually puts it 0.2 to 0.7 eV under the highest, and with nitrogen can put it further. Its conduction edge passes over up to as many empty levels that are spread over fewer than ten atoms.", "run_times": ["r²SCAN and HSE06 on the channel's crystal (4 atoms): 11 s on 16 vCPUs (Intel Xeon).", "melt, quench and vibrations of the glass with PET-MAD, 6 runs (96 atoms): 1,979 to 2,067 s each on 4 vCPUs (AMD EPYC).", "r²SCAN relaxation of the glass in the DFT code, 6 runs (96 atoms): 147 to 316 s each on 16 vCPUs (AMD EPYC).", "levels of the glass in the DFT code, once with HSE06 and twice with dielectric-dependent PBE0, 6 runs (96 atoms): 260 to 437 s each on 16 vCPUs (AMD EPYC, Intel Xeon).", "melt and quench of the insulator on the channel with PET-MAD, 10 runs (289 atoms): 551 to 1,463 s each on 16 vCPUs (AMD EPYC, Intel Xeon).", "r²SCAN relaxation of the stack in the DFT code, 10 runs (379 atoms): 407 to 1,831 s each on 16 vCPUs (Intel Xeon)."]}